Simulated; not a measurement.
{"formula": "Li3GdAs2", "space_group": "P-3m1", "property": "magnetic ordering temperature, exchange couplings and magnons", "method": {"name": "r²SCAN fit to collinear orders' energies, with a classical Monte Carlo", "program": "The DFT code and UppASD 6.0.2", "known_error": "Our tests had too few crystals with such spins to give its error."}, "notes": ["These values belong to the calculated collinear order, which may well not be the real one, and another order would have others.", "The couplings are from the energies of collinear orders, with the relaxed crystal held. 16 runs were made, in cells of up to 24 atoms. The k-meshes have 48 to 144 points.", "The Curie–Weiss temperature is much rougher than an ordering temperature, and can have the wrong sign where couplings compete.", "With the same couplings, quantum spins S would have mean-field and Curie–Weiss temperatures (S + 1)/S times as large as these classical ones.", "The model leaves out the spins' dipolar energy, which matters where they order at a few kelvin.", "The remaining notes are on the crystal's structure and ground state.", "r²SCAN can choose the wrong magnetic order, or give one to a crystal that really has none."], "caution": "Some of these results are doubtful; see the notes after them.", "structure": {"cell": {"a": 4.244, "c": 6.829}, "sites": [["Li", "1a", 0, 0, 0], ["Li", "2d", "1/3", "2/3", 0.1453], ["Gd", "1b", 0, 0, 0.5], ["As", "2d", "1/3", "2/3", 0.7528]], "relaxed_in": "r²SCAN", "starting_structure": "a calculated one, made by putting other elements into a structure from the Materials Project or the Crystallography Open Database and relaxing it with the learned potential PET-OMat"}, "values": {"neel_temperature_K": null}, "ground_state": {"method": "r²SCAN", "program": "dft", "energy_above_hull_meV_per_atom": 0, "magnetic_order": "antiferromagnetic", "kind_of_order_is_decided_in_this_method": false}, "notes_on_the_results": {"notes": ["The fit is too poor for any of the figures below to be given as a value. Such a misfit comes from couplings of more than two spins, from orbitals that are filled differently in different orders, or from longer couplings than could be fitted.", "They are fitted to E = −Σ J e·e over pairs of unit vectors, so a positive J favours parallel spins. There are 5 couplings, out to 8.5 Å, which take in those of longer bonds. Of the couplings, 3 are too small to tell from none, and taken as none. The fit misses the energies by 0.16 meV per spin, where those energies span 1.0 meV per spin. The spins are Gd 7.0 μB, by the orders' net moments.", "The chief couplings in meV, each with the first atom's number of such neighbours and how their spins lie: Gd–Gd −0.08 (6 at 7.35 Å, parallel), −0.07 (12 at 8.04 Å, opposed).", "All of one atom's couplings add up to: Gd +0.33 meV. In such a sum each counts as positive where it favours this order. In the model, parallel spins lie 0.82 meV per spin above this order, with the structure held.", "Cooled in UppASD, the model ends in a spiral or canted state, 0.07 meV per spin below this order. That gain is 30.5% of the cooled state's energy. In that state the Gd–Gd pairs at 7.35 Å that are parallel in this order have a mean cosine of −0.06, and the Gd–Gd pairs at 8.04 Å that are opposed in this order have a mean cosine of −0.54. The gain is under twice what the fit misses its own energies by, so it doesn't show which state is really lower.", "In a classical Monte Carlo (UppASD) the cooled state orders at 0.99 K, against 1.8 K in mean field. That state isn't the collinear order that was calculated. The Curie–Weiss temperature is −5.1 K for these classical spins.", "The remaining notes are on the crystal's structure and ground state.", "The magnetic order is undecided, since the lowest states are too close to rank with confidence.", "The gap depends on the order: in r²SCAN and on the same k-points, another state, with a net moment of 7.0 μB per formula unit, has a gap that is 0.32 eV narrower.", "In r²SCAN, a gap as narrow as this crystal's is often half the real one, or less."]}, "run_times": {"this_property": ["r²SCAN single point, 6 runs (12 atoms, spin-polarised): from 17 s to 33 s (both of those: 90 k-points) on 4 vCPUs (Intel Xeon), summing to 2.2 min.", "r²SCAN single point, 10 runs (24 atoms, spin-polarised): from 7 s (48 k-points) to 23 s (50 k-points) on 16 vCPUs, summing to 2.6 min.", "UppASD, classical Heisenberg Monte Carlo temperature scan with the model's ground state (2 spins and 18 couplings per cell, supercells of some thousands of spins): 24 s on 16 vCPUs (AMD EPYC).", "Together these used 58 vCPU-minutes."]}}